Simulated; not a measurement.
{"material": "Hf0.5Zr0.5O2, as a (001) film at 0% biaxial strain", "wanted": "its permittivity, stiffness and piezoelectric constants", "series": ["Fluorite oxides, in a cell of 32 formula units, as a (001) film at 0% strain: the host changes", "Hf0.5Zr0.5O2, in a cell of 32 formula units, as a film at 0% strain: the film's plane changes", "Hf0.5Zr0.5O2, in a cell of 32 formula units, as a (001) film: the strain changes"], "method": "Plane-wave PAW DFT in our DFT code, at 0 K, in a neutral periodic cell of 32 formula units, Hf16Zr16O64, with a smooth cutoff centred at 570 eV (510 in HSE06). Structures were searched with the learned potential PET-MAD, and relaxed on the forces of r²SCAN+rVV10. The cations are in one fixed quasi-random arrangement. The film is a bulk cell with no surfaces, whose plane is held at this strain from the same composition's stress-free polar phase (positive is tensile). It can stretch and shear out of that plane. The other phases are clamped to that plane, each in the lowest of the orientations that fit it best. One that wasn't found may last in an orientation that fits less well. Values in r²SCAN, PBEsol and LDA are each relaxed again in that functional, on its own lattice. Gaps are between the last filled and the first empty level on four k-points that include Γ, after a search for lower electronic states, and HSE06's are on the r²SCAN+rVV10 structures. Optical permittivities and Born charges are by perturbation theory, on k-points that our DFT code refines. The ions' harmonic response, the stiffness and the Berry phases are by finite differences on the k-point (¼, ¼, ¼).", "definitions": "Permittivities are relative and at fixed strain, stiffnesses are at fixed field, and piezoelectric constants are the proper ones. All are those of one domain, with no part from moving walls, hopping defects or a change of phase. Axes 1, 2 and 3 are x, y and z, which lie along or near each cell's a, b and c. In the polar phase a is the long axis, and c points along the polarisation as counted from the fluorite structure. The tetragonal phase has a cell like the fluorite's, and its fourfold axis is that of its largest shift, which is usually a. d33f is along the normal of the film, with the plane across it clamped. A mean is a third of the trace. Stiffnesses are the slopes of the stress in the strained state, and C13 is that of σ3. The effective polar frequency is that at which one vibration with all the Born charges' strength would give the ions' part of the permittivity. The shifts are means along axis 3, for a field or a strain along it, and linearity is tested only there. Coordinations are Hoppe's effective ones.", "known_errors": ["Mean errors of r²SCAN+rVV10 against measurements at room temperature, with marks that were set beforehand: monoclinic and polar fluorites' static permittivity, 17% on 4 values (mark 25%); bulk yttria-stabilised zirconia's static permittivity, 21% on 4 values (mark 20%) and 44% on 1 change with doping, which misses; doped tetragonal and cubic films' static permittivity, 41% on 6 values (mark 25%), which misses; yttria-stabilised zirconia's optical permittivity, 9% on 1 value (mark 10%).", "For HfO2 and its alloys alone, the sizes were off by these amounts: static permittivity −31 to +145% (8 values).", "For ZrO2 and its alloys alone, the sizes were off by these amounts: static permittivity −11 to +27% (6 values); optical permittivity +9% (1 value).", "Laboratories differ by up to about half on these permittivities. Stiffnesses, piezoelectric constants, strained films and uncompensated vacancies weren't checked against measurements.", "Against denser k-meshes, in one or two doped cells, the semilocal permittivities, stiffnesses and e33 moved by 0.2% at most, and the shears' e by under 2%, but the one k-point splits tetragonal HfO2's two equal principal values by up to 6%.", "In 16 polar cells VASP, along our DFT code's patterns of shifts, differed on average by 2.9% in the ions' part of ε33, 3.7% in e33 and 0.6% in C33.", "In 3 doped hafnias, the standard deviation between two or three quasi-random arrangements was 0 to 2% in the monoclinic phase's mean static permittivity, 1 to 5% in the polar one's, 18 to 39% in the tetragonal one's and 7 to 43% in e33.", "In 5 doped zirconias, the standard deviation between two or three quasi-random arrangements was 0 to 1% in the monoclinic phase's mean static permittivity, 1 to 10% in the polar one's, 2 to 7% in the tetragonal one's and 3 to 32% in e33."], "phases": {"polar orthorhombic (Pca2₁)": {"mean_static_permittivity": {"r²SCAN+rVV10": 22.9, "r²SCAN": 23.6, "PBEsol": 24.2, "LDA": 22.7}, "static_permittivity_normal_to_the_film": {"r²SCAN+rVV10": 23.8, "r²SCAN": 24.6, "PBEsol": 24.6, "LDA": 23.0}, "static_permittivity_11_22_33": {"r²SCAN+rVV10": [20.0, 24.8, 23.8], "r²SCAN": [20.5, 25.8, 24.6], "PBEsol": [21.3, 26.8, 24.6], "LDA": [20.1, 25.1, 23.0]}, "mean_optical_permittivity": {"r²SCAN+rVV10": 4.9, "r²SCAN": 4.88, "PBEsol": 5.33, "LDA": 5.33}, "e33_C_per_m2": {"r²SCAN+rVV10": -1.52, "r²SCAN": -1.38, "PBEsol": -1.44, "LDA": -1.61}, "e31_C_per_m2": {"r²SCAN+rVV10": -1.6, "r²SCAN": -1.87, "PBEsol": -1.54, "LDA": -1.24}, "e32_C_per_m2": {"r²SCAN+rVV10": -1.65, "r²SCAN": -1.66, "PBEsol": -1.58, "LDA": -1.53}, "e15_C_per_m2": {"r²SCAN+rVV10": -0.24, "r²SCAN": -0.3, "PBEsol": -0.24, "LDA": -0.17}, "e24_C_per_m2": {"r²SCAN+rVV10": 0.68, "r²SCAN": 0.68, "PBEsol": 0.73, "LDA": 0.74}, "d33f_pm_per_V": {"r²SCAN+rVV10": -3.88, "r²SCAN": -3.49, "PBEsol": -3.83, "LDA": -4.16}, "C11_C22_C33_GPa": {"r²SCAN+rVV10": [396, 404, 391], "r²SCAN": [374, 403, 395], "PBEsol": [382, 388, 377], "LDA": [419, 407, 388]}, "C23_C13_C12_GPa": {"r²SCAN+rVV10": [131, 116, 154], "r²SCAN": [130, 108, 143], "PBEsol": [129, 116, 151], "LDA": [137, 133, 171]}, "C44_C55_C66_GPa": {"r²SCAN+rVV10": [93, 95, 135], "r²SCAN": [92, 89, 130], "PBEsol": [87, 89, 128], "LDA": [92, 98, 138]}, "gap_eV": {"r²SCAN+rVV10": 4.58, "r²SCAN": 4.58, "PBEsol": 4.03, "LDA": 4.05, "HSE06": 5.72}, "lattice_constants_A": {"r²SCAN+rVV10": [5.25, 5.04, 5.063], "r²SCAN": [5.267, 5.051, 5.078], "PBEsol": [5.242, 5.034, 5.056], "LDA": [5.198, 4.997, 5.014]}, "what_explains_them_in_r²SCAN+rVV10": {"volume_per_cation_site_A3": 33.49, "density_g_per_cm3": 8.272, "by_element": {"Hf": {"coordination": 6.8, "bond_A": 2.133, "bader_charge_e": 2.73, "mean_born_charge_e": 5.25, "shift_against_O_pm_per_MV_per_cm": 0.73, "shift_against_O_pm_per_percent_of_strain": -1.07}, "Zr": {"coordination": 6.8, "bond_A": 2.145, "bader_charge_e": 2.69, "mean_born_charge_e": 5.33, "shift_against_O_pm_per_MV_per_cm": 0.79, "shift_against_O_pm_per_percent_of_strain": -1.14}, "O": {"coordination": 3.4, "bond_A": 2.138, "bader_charge_e": -1.36, "mean_born_charge_e": -2.65}}, "mean_stress_in_the_plane_GPa": 0.0, "anions'_mean_polar_shift_A": 0.288, "effective_polar_frequency_per_cm": 310, "ions'_part_of_the_permittivity_33": {"linear": 19.0, "between fields of ±1 MV/cm": 19.0}, "with_the_ions_clamped": {"e33_C_per_m2": 0.64, "C33_GPa": 439}, "ions'_part_of_e33_C_per_m2": {"linear": -2.16, "between strains of ±0.5%": -2.16}}}, "tetragonal (P4₂/nmc)": {"orientation": "It has its fourfold axis in the film's plane.", "mean_static_permittivity": {"r²SCAN+rVV10": 65.5, "r²SCAN": 82.6, "PBEsol": 71.6, "LDA": 53.5}, "static_permittivity_normal_to_the_film": {"r²SCAN+rVV10": 91.2, "r²SCAN": 117.8, "PBEsol": 100.1, "LDA": 71.7}, "static_permittivity's_principal_values": {"r²SCAN+rVV10": [17.3, 87.5, 91.6], "r²SCAN": [17.3, 111.7, 118.7], "PBEsol": [18.5, 96.1, 100.4], "LDA": [18.6, 70.0, 71.9]}, "mean_optical_permittivity": {"r²SCAN+rVV10": 4.91, "r²SCAN": 4.89, "PBEsol": 5.35, "LDA": 5.37}, "gap_eV": {"r²SCAN+rVV10": 4.87, "r²SCAN": 4.87, "PBEsol": 4.28, "LDA": 4.25, "HSE06": 5.99}, "lattice_constants_A": {"r²SCAN+rVV10": [5.25, 5.04, 5.063], "r²SCAN": [5.267, 5.051, 5.075], "PBEsol": [5.242, 5.034, 5.054], "LDA": [5.198, 4.997, 5.011]}, "share_of_Hf_and_Zr_with_eight_bonds_of_those_that_vacancies_allow": {"r²SCAN+rVV10": 1.0, "r²SCAN": 1.0, "PBEsol": 1.0, "LDA": 1.0}, "what_explains_them_in_r²SCAN+rVV10": {"volume_per_cation_site_A3": 33.49, "density_g_per_cm3": 8.273, "by_element": {"Hf": {"coordination": 6.4, "bond_A": 2.134, "bader_charge_e": 2.74, "mean_born_charge_e": 5.31, "shift_against_O_pm_per_MV_per_cm": 3.63}, "Zr": {"coordination": 6.5, "bond_A": 2.147, "bader_charge_e": 2.7, "mean_born_charge_e": 5.38, "shift_against_O_pm_per_MV_per_cm": 3.31}, "O": {"coordination": 3.2, "bond_A": 2.14, "bader_charge_e": -1.36, "mean_born_charge_e": -2.67}}, "mean_stress_in_the_plane_GPa": 0.9, "anions'_mean_tetragonal_shift_along_a_b_c_A": [0.28, 0.0, 0.0], "effective_polar_frequency_per_cm": 169, "ions'_part_of_the_permittivity_33": {"linear": 86.1, "between fields of ±1 MV/cm": 84.3}}}, "monoclinic (P2₁/c)": {"orientation": "It has its long axis (when stress-free) along the film's normal and its twofold axis in the film's plane.", "mean_static_permittivity": {"r²SCAN+rVV10": 18.5, "r²SCAN": 18.9, "PBEsol": 19.4, "LDA": 18.4}, "static_permittivity_normal_to_the_film": {"r²SCAN+rVV10": 15.4, "r²SCAN": 15.8, "PBEsol": 16.1, "LDA": 15.2}, "static_permittivity's_principal_values": {"r²SCAN+rVV10": [15.1, 19.8, 20.7], "r²SCAN": [15.5, 20.4, 21.0], "PBEsol": [15.8, 20.7, 21.8], "LDA": [15.0, 19.5, 20.8]}, "mean_optical_permittivity": {"r²SCAN+rVV10": 4.76, "r²SCAN": 4.73, "PBEsol": 5.16, "LDA": 5.17}, "gap_eV": {"r²SCAN+rVV10": 4.37, "r²SCAN": 4.33, "PBEsol": 3.75, "LDA": 3.78, "HSE06": 5.46}, "lattice_constants_A": {"r²SCAN+rVV10": [5.25, 5.04, 5.259], "r²SCAN": [5.267, 5.051, 5.294], "PBEsol": [5.242, 5.034, 5.276], "LDA": [5.198, 4.997, 5.219]}, "what_explains_them_in_r²SCAN+rVV10": {"angles_deg": [81.4, 90.0, 90.0], "volume_per_cation_site_A3": 34.4, "density_g_per_cm3": 8.055, "by_element": {"Hf": {"coordination": 6.7, "bond_A": 2.128, "bader_charge_e": 2.72, "mean_born_charge_e": 5.18, "shift_against_O_pm_per_MV_per_cm": 0.42}, "Zr": {"coordination": 6.7, "bond_A": 2.139, "bader_charge_e": 2.68, "mean_born_charge_e": 5.26, "shift_against_O_pm_per_MV_per_cm": 0.44}, "O": {"coordination": 3.4, "bond_A": 2.133, "bader_charge_e": -1.35, "mean_born_charge_e": -2.61}}, "mean_stress_in_the_plane_GPa": -0.7, "effective_polar_frequency_per_cm": 349, "ions'_part_of_the_permittivity_33": {"linear": 10.9, "between fields of ±1 MV/cm": 10.9}}}}, "r²SCAN+rVV10_structure_of_the_polar_phase": {"cell_A": [[10.501, 0.0, 0.0], [0.0, 10.08, 0.0], [-0.008, 0.011, 10.126]], "fractional_positions": {"Hf": "0.9841 0.9911 0.9999; 0.9841 0.9906 0.5002; 0.0166 0.7594 0.2506; 0.9839 0.4910 0.4994; 0.0159 0.2589 0.7496; 0.7338 0.7582 0.5000; 0.7339 0.2589 0.5003; 0.5161 0.7583 0.7496; 0.5158 0.7584 0.2498; 0.4836 0.4912 0.9997; 0.4838 0.4914 0.4998; 0.5160 0.2595 0.7499; 0.2662 0.9905 0.2498; 0.2341 0.7593 0.0004; 0.2341 0.7588 0.4998; 0.2339 0.2583 0.9994", "Zr": "0.0157 0.7585 0.7497; 0.9854 0.4915 0.0005; 0.0162 0.2575 0.2499; 0.7657 0.9922 0.7498; 0.7661 0.9909 0.2510; 0.7341 0.7583 0.0004; 0.7654 0.4914 0.7496; 0.7656 0.4919 0.2507; 0.7347 0.2590 0.0003; 0.4841 0.9914 0.0001; 0.4846 0.9908 0.5006; 0.5151 0.2588 0.2503; 0.2655 0.9915 0.7504; 0.2660 0.4919 0.7499; 0.2657 0.4924 0.2498; 0.2339 0.2580 0.5002", "O": "0.8670 0.8565 0.8751; 0.8832 0.8551 0.6237; 0.8676 0.8537 0.3753; 0.8850 0.8551 0.1252; 0.9345 0.5893 0.8184; 0.8173 0.5894 0.5670; 0.9356 0.5895 0.3184; 0.8162 0.5890 0.0679; 0.8673 0.3549 0.8736; 0.8835 0.3543 0.6239; 0.8663 0.3552 0.3755; 0.8837 0.3554 0.1247; 0.9348 0.0901 0.8193; 0.8164 0.0892 0.5668; 0.9354 0.0879 0.3196; 0.8168 0.0886 0.0686; 0.6158 0.8940 0.8741; 0.6336 0.8926 0.6247; 0.6167 0.8929 0.3750; 0.6330 0.8937 0.1254; 0.6841 0.6612 0.8179; 0.5672 0.6591 0.5694; 0.6844 0.6615 0.3191; 0.5656 0.6595 0.0701; 0.6156 0.3949 0.8748; 0.6330 0.3938 0.6244; 0.6165 0.3945 0.3760; 0.6327 0.3953 0.1245; 0.6836 0.1616 0.8176; 0.5664 0.1605 0.5694; 0.6849 0.1608 0.3199; 0.5667 0.1601 0.0689; 0.3666 0.8539 0.8746; 0.3833 0.8532 0.6245; 0.3664 0.8542 0.3741; 0.3825 0.8543 0.1251; 0.4353 0.5893 0.8188; 0.3169 0.5894 0.5672; 0.4355 0.5895 0.3191; 0.3166 0.5898 0.0671; 0.3671 0.3545 0.8746; 0.3844 0.3553 0.6245; 0.3668 0.3561 0.3747; 0.3834 0.3553 0.1234; 0.4343 0.0898 0.8176; 0.3160 0.0883 0.5678; 0.4342 0.0879 0.3175; 0.3155 0.0894 0.0690; 0.1166 0.8946 0.8759; 0.1333 0.8940 0.6239; 0.1170 0.8951 0.3750; 0.1335 0.8951 0.1252; 0.1846 0.6607 0.8205; 0.0677 0.6593 0.5679; 0.1848 0.6622 0.3186; 0.0670 0.6611 0.0704; 0.1167 0.3934 0.8744; 0.1322 0.3944 0.6244; 0.1160 0.3949 0.3747; 0.1347 0.3933 0.1240; 0.1843 0.1615 0.8183; 0.0657 0.1590 0.5700; 0.1849 0.1597 0.3181; 0.0665 0.1600 0.0670"}}, "run_times": ["one phase's search with PET-MAD, and its r²SCAN+rVV10 relaxations in our DFT code, 3 runs (96 atoms): 60 to 85 s each on 4 vCPUs (AMD EPYC).", "one phase's r²SCAN+rVV10 relaxations in our DFT code as a clamped film, with starts and steps from PET-MAD, 3 runs (96 atoms): 73 to 139 s each on 4 vCPUs (AMD EPYC).", "r²SCAN+rVV10 relaxations and responses to fields and strains, for 3 phases, in our DFT code (96 atoms): 4,089 s on 8 vCPUs (AMD EPYC).", "the phases relaxed again in r²SCAN, in our DFT code, with steps from PET-MAD (96 atoms): 317 s on 4 vCPUs (AMD EPYC).", "r²SCAN relaxations and responses to fields and strains, for 3 phases, in our DFT code (96 atoms): 3,297 s on 8 vCPUs (AMD EPYC).", "the phases relaxed again in PBEsol, in our DFT code, with steps from PET-MAD (96 atoms): 158 s on 4 vCPUs (AMD EPYC).", "PBEsol relaxations and responses to fields and strains, for 3 phases, in our DFT code (96 atoms): 1,703 s on 8 vCPUs (AMD EPYC).", "the phases relaxed again in LDA, in our DFT code, with steps from PET-MAD (96 atoms): 184 s on 4 vCPUs (AMD EPYC).", "LDA relaxations and responses to fields and strains, for 3 phases, in our DFT code (96 atoms): 1,468 s on 8 vCPUs (AMD EPYC).", "HSE06 single points in our DFT code, with a search for lower electronic states (96 atoms): 27 s on one H200."]}